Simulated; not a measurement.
{"compound": "Cd(tmeda)(C8H4F3O2S)2", "formula": "C22H24CdF6N2O4S2", "g_per_mol": 671.0, "ligands_with_charges_guessed_from_their_bond_lengths": {"tmeda": "CN(C)CCN(C)C, bound by 2 N", "C8H4F3O2S": "O=C(C=C([O-])C(F)(F)F)c1cccs1, bound by 2 O"}, "crystal": "The start is a measured structure (at 293 K, Srinivasan Natarajan et al., 2005, doi:10.1039/b509623e; COD 7100529). As it's used here, it's in P2_1/c and is made of molecules, with 4 C22H24CdF6N2O4S2 in a primitive cell.", "method": "Plane-wave PAW DFT in VASP 6.6.1, at 520 eV, without spin–orbit coupling. rev-vdW-DF2 relaxed the crystal, with its cell and in its starting symmetry unless a mode at Γ proved clearly unstable, and the free molecule. r²SCAN-D4, r²SCAN+rVV10 and, in all but the dearest crystals, PBE0-D4 are single points on those structures. The compound is taken to stay this crystal and to evaporate whole: melting, other crystal forms, the loss of a ligand and decomposition weren't calculated, so a value doesn't show that it can be sublimed. Each molecule is in a cube that keeps it over 9 Å from its images, with a dipole correction. The crystal's k-mesh is 2×1×1 for its energies, in a primitive cell of 8.1×17.4×18.5 Å, and repeats over at least 10.5 Å for its relaxation. PBE0's exact exchange is cut off at 7 Å in both phases. No larger or smaller molecule was tried in the vapour. Its vibrations weren't calculated, so it has no vapour pressure, and the crystal's stability is untested.", "known_errors": ["In a check against measurements, rev-vdW-DF2 met our marks for enthalpies and temperatures, but missed our mark for changes between like compounds. They're mostly halides, carbonyls, cyclopentadienyls and β-diketonates, with no amide or alkoxide. Some vibrations, single points and gases' shapes were redone after its first scores.", "On 69 measured crystals the enthalpy's mean error was 13% in rev-vdW-DF2, 13% in r²SCAN-D4, 19% in r²SCAN+rVV10 and 11% in PBE0-D4, with biases of +8%, +3%, +17% and +3%. Part of that is the measurements', as two of one compound differ by 13% on average, in the 39 that have several. In rev-vdW-DF2 the change between 92 like pairs was off by 14 kJ/mol (81% of its mean size), with the right sign in 40 of the 53 changes of 10 kJ/mol or more.", "On 29, the kelvins at which a measured pressure is reached were off by 8%, 12%, 8% and 12%, in that order of methods, and the pressures by a mean 1.0, 1.6, 1.0 and 1.7 powers of ten. For the 16 metal-organics, hypothetical packings included, log10 of the calculated pressure over the measured one averaged +1.2, +1.9, +0.1 and +2.4, and 9 M(acac)3's entropies of sublimation were 12 to 20% too high, which r²SCAN+rVV10's high enthalpies offset.", "Hypothetical packings were off by 24% in 25 enthalpies and 15% in 6 temperatures, in rev-vdW-DF2. The worst temperature, ZrBr4's, was off by -44%.", "A second DFT program, our DFT code, repeated 44 early crystals' static energies on the same structures. It differed by a mean 1.5% in r²SCAN+rVV10, but was always lower in rev-vdW-DF2: by 4 to 7% for compounds with carbon, and by up to 18% for halides.", "In small crystals, 680 eV (six tested) or finer grids (five) moved the static energies by 0.6% at most. Another 3 Å on the least vacuum and the mesh's least repeat (eleven) moved them by up to 0.3%, or 2% in SbI3. A larger cell for the vibrations moved six crystals' entropies by up to 1.6%, and their lowest optical modes by up to 7%, but in 39 whose first cell had forces of over 0.04 eV/Å it moved the entropy by up to 6%, and in 17 of those a low mode by 10 to 58%. ", "For a random 30 early molecules of over 35 atoms, a longer search of the gas's shapes, from another seed, gained at most 0.6 kJ/mol (0.3% of the static energy). "], "spin": {"net_unpaired_electrons": "0", "about": "No other spin of the crystal's own molecule was calculated."}, "sublimation": [{"change": "Cd(tmeda)(C8H4F3O2S)2, crystal → Cd(tmeda)(C8H4F3O2S)2, gas", "static_energy_kJ_per_mol": {"rev-vdW-DF2": 188.3, "r²SCAN-D4": 177.1, "r²SCAN+rVV10": 201.6, "PBE0-D4": 171.1, "range": "30.5 kJ/mol, 17% of their mean size"}, "enthalpy_at_298_K_kJ_per_mol_guessed_as_2RT_less": {"rev-vdW-DF2": 183.3, "r²SCAN-D4": 172.2, "r²SCAN+rVV10": 196.7, "PBE0-D4": 166.1, "range": "30.6 kJ/mol, 17% of their mean size"}}], "parts_of_the_first_static_energy_kJ_per_mol": {"parting_the_rigid_molecules_in_rev-vdW-DF2": 203.0, "their_relaxing_in_the_gas_in_rev-vdW-DF2": -14.7, "the_D4_term_of_r²SCAN-D4": 107.3, "the_D4_term_of_PBE0-D4": 177.1}, "in_rev-vdW-DF2": {"mean_bonds_Å": {"measured": {"Cd–O": 2.27, "Cd–N": 2.398}, "relaxed_crystal": {"Cd–O": 2.297, "Cd–N": 2.418}, "gas": {"Cd–O": 2.278, "Cd–N": 2.44}}, "crystal": {"density_g_per_cm3": 1.704, "short_contacts_between_molecules_Å": {"O···H": 2.17, "C···H": 2.65, "S···F": 3.17, "Cd···C": 4.33}, "space_group": "P2_1/c", "hall_symbol": "-P 2ybc", "cell_Å_and_degrees": [17.433, 8.103, 18.528, 90.0, 91.937, 90.0], "fractional_sites": "Cd 0.2568 0.6161 0.1150; S 0.0404 0.8254 0.9510; S 0.2496 0.2863 0.8819; F 0.0943 0.2381 0.2567; F 0.9908 0.3928 0.2506; F 0.0925 0.4754 0.3139; F 0.4880 0.2241 0.1868; F 0.5167 0.4855 0.2035; F 0.5543 0.3574 0.1065; O 0.1425 0.6935 0.0606; O 0.2761 0.4404 0.0204; O 0.1763 0.4709 0.1858; O 0.3712 0.4936 0.1550; N 0.2643 0.8302 0.2064; N 0.3117 0.8446 0.0512; C 0.9473 0.8443 0.9202; C 0.2890 0.1793 0.8127; C 0.8964 0.7683 0.9651; C 0.3666 0.1519 0.8248; C 0.9341 0.6948 0.0257; C 0.3938 0.2188 0.8912; C 0.0525 0.5662 0.1385; C 0.4086 0.3692 0.0426; C 0.0736 0.6575 0.0762; C 0.3388 0.3761 0.0001; C 0.0131 0.7157 0.0261; C 0.3369 0.2972 0.9291; C 0.1031 0.4855 0.1857; C 0.4176 0.4206 0.1140; C 0.0689 0.3980 0.2510; C 0.4947 0.3733 0.1524; C 0.1850 0.8790 0.2216; C 0.3036 0.7733 0.2735; C 0.3956 0.8301 0.0496; C 0.2791 0.8532 0.9766; C 0.3066 0.9693 0.1744; C 0.2883 0.9894 0.0937; H 0.9349 0.9081 0.8695; H 0.2526 0.1397 0.7668; H 0.8346 0.7602 0.9544; H 0.4017 0.0852 0.7869; H 0.9043 0.6262 0.0669; H 0.4533 0.2102 0.9108; H 0.9916 0.5548 0.1487; H 0.4578 0.3105 0.0186; H 0.1846 0.9840 0.2598; H 0.1550 0.7741 0.2454; H 0.1540 0.9139 0.1713; H 0.3611 0.7272 0.2616; H 0.2705 0.6719 0.2967; H 0.3088 0.8746 0.3136; H 0.4104 0.7213 0.0174; H 0.4203 0.8137 0.1045; H 0.4213 0.9415 0.0250; H 0.3037 0.9584 0.9470; H 0.2165 0.8664 0.9781; H 0.2923 0.7378 0.9483; H 0.2931 0.0863 0.2023; H 0.3684 0.9477 0.1843; H 0.3171 0.1026 0.0746; H 0.2261 0.0055 0.0838"}, "gas": {"Cd(tmeda)(C8H4F3O2S)2": {"search": "The learned potential OrbMol-v2 relaxed 24 shaken starts, with any groups turned, and no other isomer tried. DFT relaxed the shape that it has in the crystal's start, and the potential's lowest. They ended within 0.3 kJ/mol.", "ligand_atoms_at_bonding_distance": "Cd has 2 N and 4 O", "dipole_D": 8.0, "structure_Å": "Cd 0.647 0.031 0.118; S -1.436 -1.994 4.250; S -3.673 2.571 -0.089; F -1.137 -3.285 -3.065; F -1.253 -4.971 -1.667; F 0.704 -4.270 -2.376; F 2.817 2.150 -3.787; F 3.193 3.625 -2.201; F 1.683 4.027 -3.745; O -0.384 -1.250 1.713; O -1.064 1.454 -0.284; O 0.232 -1.789 -1.173; O 1.709 1.359 -1.415; N 2.845 -0.862 0.642; N 1.405 1.467 1.951; C -2.234 -3.190 5.174; C -4.760 3.766 -0.647; C -2.554 -4.300 4.421; C -4.201 4.568 -1.621; C -2.142 -4.170 3.074; C -2.868 4.201 -1.913; C -0.966 -3.184 0.405; C -0.095 2.873 -1.972; C -0.920 -2.406 1.594; C -1.142 2.421 -1.118; C -1.512 -2.963 2.817; C -2.428 3.124 -1.158; C -0.410 -2.830 -0.825; C 1.189 2.340 -2.037; C -0.537 -3.849 -1.982; C 2.208 3.042 -2.959; C 2.706 -2.132 1.371; C 3.594 -1.084 -0.608; C 1.796 2.785 1.426; C 0.325 1.627 2.938; C 3.490 0.175 1.469; C 2.555 0.751 2.533; H -2.432 -3.022 6.230; H -5.764 3.824 -0.234; H -3.065 -5.174 4.824; H -4.732 5.387 -2.106; H -2.300 -4.938 2.318; H -2.251 4.708 -2.654; H -1.470 -4.146 0.454; H -0.307 3.719 -2.621; H 3.700 -2.538 1.650; H 2.191 -2.861 0.730; H 2.103 -1.995 2.278; H 3.655 -0.143 -1.170; H 3.057 -1.821 -1.220; H 4.615 -1.463 -0.399; H 0.922 3.262 0.960; H 2.573 2.685 0.659; H 2.168 3.438 2.243; H 0.653 2.254 3.793; H 0.010 0.641 3.301; H -0.535 2.109 2.452; H 4.395 -0.234 1.968; H 3.828 0.974 0.791; H 3.137 1.424 3.198; H 2.156 -0.059 3.163"}}}, "run_times": ["r²SCAN single point on a molecule, to choose its spin, in VASP (61 atoms): 130 s on 16 vCPUs (AMD EPYC).", "rev-vdW-DF2 relaxation of a crystal and its cell in VASP (244 atoms): 4,501 s on 32 vCPUs (Intel Xeon).", "single points on a crystal, up to r²SCAN+rVV10, in VASP (244 atoms): 1,907 s on 32 vCPUs (AMD EPYC).", "single points on a crystal, up to PBE0, in VASP (244 atoms): 5,055 s on 32 vCPUs (AMD EPYC).", "rev-vdW-DF2 single point on a molecule in its crystal's shape, in VASP (61 atoms): 262 s on 16 vCPUs (AMD EPYC).", "a search of a molecule's shapes, with the learned potential OrbMol-v2 (61 atoms): 191 s on 8 vCPUs (AMD EPYC).", "rev-vdW-DF2 relaxation of a molecule in VASP, 2 runs (61 atoms): 4,699 to 5,438 s each on 16 vCPUs (AMD EPYC, Intel Xeon).", "single points on a molecule, up to r²SCAN+rVV10, in VASP (61 atoms): 812 s on 16 vCPUs (Intel Xeon).", "single points on a molecule, up to PBE0, in VASP (61 atoms): 2,730 s on 16 vCPUs (AMD EPYC)."]}